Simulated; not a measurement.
{"formula": "Ca2MgAsP", "space_group": "Cmc2_1", "property": "quasiparticle band gap", "method": {"name": "G₀W₀ from r²SCAN, without phonons or spin–orbit coupling, but for the values that name the coupling", "program": "dft", "known_error": "In our tests on 44 semiconductors without heavy atoms, none an oxide, G₀W₀ from r²SCAN missed the measured band gap by 0.15 eV on average, and was more often too wide."}, "notes": ["For the gap with spin–orbit coupling, each band edge is moved as the coupling moves it in r²SCAN.", "Excitons absorb light below this gap: by some tens of meV in a covalent semiconductor, by up to several tenths of an eV in an oxide, and by 1 to 4 eV where molecular ions or separate groups, such as NO₂⁻ or VO₄³⁻, hold them.", "The DFT code gives the quasiparticle levels, and our own scripts extrapolate them in plane waves and k-points and interpolate them onto a denser mesh of k-points.", "Coordinates of k are in the reciprocal axes of the conventional cell."], "structure": {"cell": {"a": 4.219, "b": 15.943, "c": 7.286}, "sites": [["Ca", "4a", 0, 0.0388, 0], ["Ca", "4a", 0, 0.2051, 0.35], ["Mg", "4a", 0, 0.4016, 0.1576], ["As", "4a", 0, 0.4375, 0.7951], ["P", "4a", 0, 0.1755, 0.7465]], "relaxed_in": "r²SCAN", "starting_structure": "a calculated one from the Open Quantum Materials Database"}, "values": {"band_gap_eV": 2.6, "gap_type": "indirect", "valence_top_at": "Γ", "conduction_bottom_at": "zone-boundary point k = (0, 1, 0)", "least_direct_gap_eV": 2.77, "least_direct_gap_at": "zone-boundary point k = (0, 1, 0)", "numerical_error_eV": 0.06, "quasiparticle_weight_at_valence_top": 0.76, "quasiparticle_weight_at_conduction_bottom": 0.78, "gap_between_the_same_states_in_r²SCAN_eV": 1.7, "gap_between_the_same_states_with_bare_exchange_eV": 7.5, "band_gap_with_spin_orbit_eV": 2.56, "least_direct_gap_with_spin_orbit_eV": 2.72}, "ground_state": {"method": "r²SCAN", "program": "dft", "energy_above_hull_meV_per_atom": 0, "band_gap_eV": 1.7, "magnetic_order": "none"}, "notes_on_the_results": {"notes": ["On 36 k-points, with the screening and the empty bands cut off at 100 eV, G₀W₀'s gap is an unconverged 2.48 eV. Extrapolating the mesh, from 20 and 36 points, changes that by +0.03 eV. Extrapolating the basis, by runs with harder PAW files and cutoffs of up to 260 eV on a coarser mesh, and by a remainder that is fitted to higher cutoffs in small cells, changes it by +0.10 eV. The numerical error is about ±0.06 eV, mostly from the basis."]}, "run_times": {"this_property": ["G₀W₀@r²SCAN quasiparticle energies with their ground state, 4 runs (10 atoms): from 19 s (4 k-points, 606 bands, 100 eV screening cutoff) to 3.1 min (20 k-points, 606 bands, 100 eV screening cutoff) on 4 vCPUs (Intel Xeon), summing to 5.0 min.", "G₀W₀@r²SCAN quasiparticle energies with their ground state, 2 runs (10 atoms): 41 s (36 k-points, 606 bands, 100 eV screening cutoff) and 79 s (4 k-points, 2,383 bands, 260 eV screening cutoff) on 16 vCPUs (Intel Xeon).", "r²SCAN single point with band energies, 2 runs (10 atoms, 48 k-points): 17 s (bands at 1 k-point) and 24 s (bands at 17 k-points) on 4 vCPUs (Intel Xeon).", "r²SCAN+SOC single point with band energies (10 atoms, 48 k-points, with a search for the band edges over many further k-points): 21 s on 16 vCPUs (Intel Xeon).", "Together these used 60 vCPU-minutes."]}}